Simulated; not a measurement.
{"formula": "AuSc2NpO8", "space_group": "C2/m", "property": "relaxed structure and formation energy", "method": {"name": "r²SCAN", "program": "dft", "known_error": "On compounds of Pa to Cm in our tests, with or without rVV10, it missed over 50 measured formation enthalpies by 0.07 to 0.08 eV per atom and 147 volumes by 2.2% on average."}, "notes": ["A learned potential took the relaxation's first steps, and DFT finished it. No distortion of lower symmetry was looked for, except any that an order of spins or orbitals brings, so the crystal may be unstable against one.", "The values with spin–orbit coupling rest on a further run, with no atom moved. All the others leave it out. With Pa to Cm we haven't tested the coupling's effect on the formation energy against measurement, and it can differ much between functionals and between programs.", "The hull is built from a list of measured and predicted phases of these elements, in the same method. Most of those were relaxed by a learned potential and then loosely by DFT, which in a few left the potential's cell as it was.", "In our tests the cohesive energies of 22 transition metals missed by 0.4 eV per atom on average, and a compound carries its elements' errors in proportion.", "In our tests the cohesive energies of Th to Cm missed by up to 1 eV per atom.", "A label such as O1 counts that element's sites, in the structure's order.", "The formation energy is relative to fcc Au, hcp Sc (ferromagnetic in r²SCAN, unlike the real metal; the moments lower that metal by about 40 meV per Sc atom), α-Np and O₂ molecules.", "Our list of phases has no other structure of this formula, so none was compared.", "Neptunium has no stable isotope, so this crystal is radioactive.", "Where empty 5f levels set the gap, that in r²SCAN can be far narrower than a hybrid functional's, and we haven't tested it against measurement."], "values": {"formation_energy_eV_per_atom": -2.587, "energy_above_hull_meV_per_atom": 71, "cohesive_energy_eV_per_atom": 5.8, "band_gap_eV": 0.75, "gap_is_direct": true, "least_direct_gap_eV": 0.75, "density_g_per_cm3": 6.97, "volume_Å3_per_atom": 12.95, "magnetic_order": "none", "formation_energy_with_spin_orbit_eV_per_atom": -2.626, "band_gap_with_spin_orbit_eV": 0.7, "least_direct_gap_with_spin_orbit_eV": 0.7, "dimensions_of_bonding": 3, "is_polar": false, "nearest_neighbours_Å": {"Np–O": 1.85, "Au–O": 1.98, "Sc–O": 2.06}, "neighbours": {"Au": "6 O (2 at 1.98, 2 at 2.00 and 2 at 2.80 Å) [AuO₄ square]", "Sc": "6 O at 2.06 to 2.20 Å [ScO₆ octahedron, angles 74 to 103°]", "Np": "6 O (2 at 1.85, 2 at 1.99 and 2 at 2.24 Å) [NpO₆ octahedron, uneven bonds]", "O1": "1 Au at 2.00 Å and 2 Sc at 2.06 Å", "O2": "1 Np at 1.99 Å and 2 Sc at 2.20 Å", "O3": "1 Au at 1.98 Å, 1 Sc at 2.07 Å and 1 Np at 2.24 Å", "O4": "1 Np at 1.85 Å, 1 Sc at 2.19 Å and 1 Au at 2.80 Å"}, "shortest_distances_of_other_pairs_Å": {"Sc–Sc": 3.19, "Au–Np": 3.33, "Au–Sc": 3.52, "Sc–Np": 3.74}, "lowest_mixture_of_other_formulas": [{"formula": "Sc2NpO6", "space_group": "P4_2/mnm", "share_of_atoms": 0.625, "formation_energy_eV_per_atom": -3.502, "structure_is_from": "Alexandria"}, {"formula": "Au3ScO6", "space_group": "C2/m", "share_of_atoms": 0.278, "formation_energy_eV_per_atom": -1.09, "structure_is_by_analogy": true}, {"formula": "NpO3", "space_group": "I4/mcm", "share_of_atoms": 0.056, "formation_energy_eV_per_atom": -2.971, "structure_is_by_analogy": true}, {"formula": "O2", "space_group": "C2/m", "share_of_atoms": 0.042, "formation_energy_eV_per_atom": -0.028, "structure_is_from": "the Materials Project"}], "energy_above_that_mixture_meV_per_atom": 71}, "structure": {"cell": {"a": 7.111, "b": 6.607, "c": 6.665, "beta": 97.06}, "sites": [["Au", "2a", 0, 0, 0], ["Sc", "4i", 0.4718, 0, 0.2336], ["Np", "2c", 0, 0, 0.5], ["O", "4g", 0, 0.3035, 0], ["O", "4h", 0, 0.3005, 0.5], ["O", "4i", 0.1833, 0, 0.2499], ["O", "4i", 0.2203, 0, 0.6802]], "relaxed_in": "r²SCAN", "before_relaxation": {"source": "a calculated one from the Alexandria database", "space_group": "C2/m", "cell": {"a": 7.19, "b": 6.681, "c": 6.714, "beta": 96.78}, "sites": [["Au", "2a", 0, 0, 0], ["Sc", "4i", 0.4731, 0, 0.2346], ["Np", "2c", 0, 0, 0.5], ["O", "4g", 0, 0.3051, 0], ["O", "4h", 0, 0.2999, 0.5], ["O", "4i", 0.1831, 0, 0.2517], ["O", "4i", 0.2217, 0, 0.6805]]}}, "notes_on_the_results": {"notes": ["Through its 6 O, Au shares edges with 2 Np, and corners with 8 Sc. Through its 6 O, Sc shares edges with 2 Sc, and corners with 4 Au and 4 Np. Through its 6 O, Np shares edges with 2 Au, and corners with 8 Sc.", "No moments survive from a start with parallel spins.", "The band gap is direct, at the zone-boundary point k = (1, 0, 0). Here k is in the reciprocal axes of the conventional cell.", "Spin–orbit coupling changes the gap by at most a third, and on average narrows the direct gaps by under a third of the least one, so the bands are taken not to be inverted by it."]}, "run_times": {"relaxation_and_ground_state": ["The learned potential PET-OMat, first guess at the structure, which DFT may not use (12 atoms): 8 s on 4 vCPUs (AMD EPYC).", "r²SCAN single point, 3 runs (12 atoms): from 14 s (75 k-points) to 48 s (256 k-points) on 4 vCPUs (Intel Xeon), summing to 97 s.", "r²SCAN single point (12 atoms, 64 k-points, spin-polarised): 32 s on 16 vCPUs (Intel Xeon).", "r²SCAN relaxation (12 atoms, 128 k-points, 6 steps): 39 s on 16 vCPUs (Intel Xeon).", "r²SCAN single point with band energies (12 atoms, 147 k-points, bands at 232 k-points): 16 s on 16 vCPUs (Intel Xeon).", "r²SCAN single point with band energies, 2 runs (12 atoms, 147 k-points): 26 s (bands at 25 k-points) and 29 s (bands at 30 k-points) on 4 vCPUs (Intel Xeon).", "r²SCAN+SOC single point with band energies, 2 runs (12 atoms, 75 k-points): 44 s (bands at 13 k-points) and 2.6 min (with a search for the band edges over many further k-points) on 16 vCPUs (Intel Xeon).", "Together these used 87 vCPU-minutes."]}}